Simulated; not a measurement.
{"formula": "Fe2Rh3Ir3", "space_group": "Pmmm", "property": "magnetic ground state among collinear orders", "method": {"name": "r²SCAN", "program": "dft", "known_error": "On metals of V to Ni other than oxides and halides in our tests, it told rightly whether a magnet has a net moment or is an antiferromagnet in 82 of 96, made strong magnets' net moments 14% too large on average, and gave moments to 13 of 22 that have no magnetic order. Its competing phases and elements may have used any of our builds. Put on one zero, their energies agreed within 0.13 meV per atom in nine of ten, but about one magnetic run in fifty ended in another state."}, "notes": ["The moments are spins alone, and a site's is that within a sphere whose radius is about 0.4 of its atom's shortest bond.", "A label such as Ir2 counts that element's sites, in the structure's order.", "The values with spin–orbit coupling rest on a further run, with no atom moved and the spins started along c. All the others leave it out.", "r²SCAN puts the magnetic metals Cr, Fe and Co too low in energy beside many of their compounds, so one that has been made can seem unstable, most of all where that element is among its competing phases.", "Plain r²SCAN's moments in the antiferromagnetic metals that we tested were about right where the measured ones are large, but 1 to 2 μB too high where those are about 2 μB or less. Plain r²SCAN also gives moments, small or large, to many metals that have no magnetic order."], "caution": "Some of these results are doubtful; see the notes after them.", "values": {"magnetic_order": "antiferromagnetic", "kind_of_order_is_decided_in_this_method": true, "net_moment_μB_per_formula_unit": 0.0, "site_moments_μB": {"Fe": [3.28, -3.28], "Ir2": [0.09, -0.09]}, "with_spin_orbit": {"sizes_of_spin_moments_μB": {"Fe": 3.27}}, "without_it_on_the_same_k_points": {"sizes_of_spin_moments_μB": {"Fe": 3.29}}, "list_of_orders": [{"order": "the ground state's order (spins opposed in 3/5 of the Fe–Fe pairs at 3.79 Å and none at 3.81 Å)", "energy_meV_per_magnetic_atom": -32}, {"order": "spins opposed in none of the Fe–Fe pairs at 3.79 Å and all at 3.81 Å", "energy_meV_per_magnetic_atom": -24}, {"order": "spins opposed in 2/5 of the Fe–Fe pairs at 3.79 Å and none at 3.81 Å", "energy_meV_per_magnetic_atom": -24}, {"order": "spins opposed in 2/5 of the Fe–Fe pairs at 3.79 Å and all at 3.81 Å", "energy_meV_per_magnetic_atom": -23}, {"order": "parallel spins", "energy_meV_per_magnetic_atom": 0}, {"order": "spins opposed in all of the Fe–Fe pairs at 3.79 Å and none at 3.81 Å", "energy_meV_per_magnetic_atom": 105}]}, "structure": {"cell": {"a": 3.782, "b": 3.797, "c": 7.576}, "sites": [["Fe", "2q", 0, 0, 0.2496], ["Rh", "1e", 0, 0.5, 0], ["Rh", "2t", 0.5, 0.5, 0.2493], ["Ir", "1b", 0.5, 0, 0], ["Ir", "1d", 0.5, 0, 0.5], ["Ir", "1g", 0, 0.5, 0.5]], "relaxed_in": "r²SCAN", "starting_structure": "a calculated one from the Alexandria database"}, "ground_state": {"method": "r²SCAN", "program": "dft", "energy_above_hull_meV_per_atom": 31}, "notes_on_the_results": {"notes": ["By their coarse meshes of k-points, the list's energies can be several meV off.", "Spins are opposed in half of the Fe–Fe pairs at 3.79 Å and in 2/3 at 5.36 Å. The spins form (011) layers 1.7 Å apart, two up and two down.", "This is the lowest state found from 21 collinear starts. The list's distances and energies, per Fe, are from rougher runs with fewer k-points, on the structure relaxed from parallel spins. With the two compared states relaxed and with the full k-points, this state lies 34 meV per Fe below parallel spins. The list leaves out further states, from −19.2 up."]}}